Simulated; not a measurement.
{"formula": "Cu5ScS4", "space_group": "Immm", "property": "Bader charges", "method": {"name": "r²SCAN, with Bader's analysis of the density", "program": "our DFT code", "known_error": "In our tests on over 100 crystals, our DFT code's and VASP's mean charges of an element differed by 0.01 e in the median, and by about 0.3 e at most, in perchlorates, where our DFT code's match a calculation with all the electrons."}, "notes": ["Sites are numbered by element in the order of the structure's list, and are given only where an element's atoms differ by 0.05 e or more.", "A Bader charge is not an oxidation state: in a salt it's usually smaller, and in an alloy it also counts how the atoms share the space.", "Our own script averages the atoms' charges, and gives any maximum of the density on a bond between two like atoms of a non-metal or metalloid to those atoms.", "The remaining notes are on the crystal's structure and ground state.", "r²SCAN puts Cu's and Ag's filled d levels too high, so such a compound's gap is typically 0.6 to 1.1 eV too narrow, and can close."], "values": {"mean_charges_e": {"Cu": 0.51, "Sc": 1.81, "S": -1.09}, "charges_of_unlike_sites_e": {"Cu1": 0.58, "Cu2": 0.49, "S1": -1.14, "S2": -1.03}, "mean_basin_volumes_Å3": {"Cu": 12.9, "Sc": 10.2, "S": 20.7}}, "structure": {"cell": {"a": 3.73, "b": 6.817, "c": 12.391}, "sites": [["Cu", "2a", 0, 0, 0], ["Cu", "8l", 0, 0.2122, 0.3185], ["Sc", "2d", 0.5, 0, 0.5], ["S", "4h", 0, 0.2693, 0.5], ["S", "4j", 0.5, 0, 0.2846]], "relaxed_in": "r²SCAN", "starting_structure": "a calculated one from the Alexandria database"}, "ground_state": {"method": "r²SCAN", "program": "our DFT code", "energy_above_hull_meV_per_atom": 97, "magnetic_order": "none"}, "run_times": {"this_property": ["Our DFT code, r²SCAN single point with Bader charges (10 atoms, 240 k-points): 19 s on 4 vCPUs (AMD EPYC)."]}}